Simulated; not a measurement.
{"formula": "Ag3In(PO4)2", "space_group": "C2/m", "property": "quasiparticle band gap", "method": {"name": "G₀W₀ from r²SCAN with the DFT code's correction for the incomplete basis, without phonons or spin–orbit coupling, but for the values that name the coupling", "program": "The DFT code, with the basis correction from", "known_error": "In our tests on 29 compounds of Ag, G₀W₀ from r²SCAN with the basis correction and the self-energy's diagonal alone missed 16 measured band gaps by 0.2 eV on average (by 7% in the median) and by 0.4 at worst, and was too wide in 4 and too narrow in 12. It lay from 0.27 eV below to 0.70 eV above the 13 measured optical gaps, which excitons can lower, and differed from them by 9% in the median. Spin–orbit coupling was included in those tests."}, "notes": ["For the gap with spin–orbit coupling, each band edge is moved as the coupling moves it in r²SCAN.", "Excitons absorb light below this gap: by some tens of meV in a covalent semiconductor, by up to several tenths of an eV in an oxide, and by 1 to 4 eV where molecular ions or separate groups, such as NO₂⁻ or VO₄³⁻, hold them.", "Coordinates of k are in the reciprocal axes of the conventional cell."], "structure": {"cell": {"a": 8.731, "b": 5.52, "c": 7.36, "beta": 94.56}, "sites": [["Ag", "2a", 0, 0, 0], ["Ag", "4i", 0.338, 0, 0.83], ["In", "2c", 0, 0, 0.5], ["P", "4i", 0.3385, 0, 0.2926], ["O", "4i", 0.2383, 0, 0.4528], ["O", "4i", 0.2415, 0, 0.1089], ["O", "8j", 0.0545, 0.274, 0.7032]], "relaxed_in": "r²SCAN", "starting_structure": "a calculated one from the Materials Project"}, "values": {"band_gap_eV": 3.91, "gap_type": "indirect", "valence_top_at": "near k = (0, 0.59, 0.5)", "conduction_bottom_at": "Γ", "least_direct_gap_eV": 4.24, "least_direct_gap_at": "Γ", "numerical_error_eV": 0.25, "quasiparticle_weight_at_valence_top": 0.78, "quasiparticle_weight_at_conduction_bottom": 0.83, "gap_between_the_same_states_in_r²SCAN_eV": 1.77, "gap_between_the_same_states_with_bare_exchange_eV": 11.3, "band_gap_with_spin_orbit_eV": 3.88, "least_direct_gap_with_spin_orbit_eV": 4.2}, "ground_state": {"method": "r²SCAN", "program": "dft", "energy_above_hull_meV_per_atom": 5, "band_gap_eV": 1.77, "magnetic_order": "none"}, "notes_on_the_results": {"notes": ["On 36 k-points, with the screening and the empty bands cut off at 100 eV, G₀W₀'s gap is an unconverged 3.28 eV between the final edge states. Extrapolating the mesh, from 24 and 36 points, changes that by 0.00 eV. The DFT code's own correction for the incomplete basis, taken from two further runs on that finer mesh, one without it and one with it and with the program's own choice of bands and screening cutoff, changes it by +0.63 eV. An edge lies between the mesh's points, where the correction is interpolated. The numerical error is about ±0.25 eV, mostly from the basis. The basis's share of that error isn't measured for this crystal, but is taken as 40% of the correction, and at least 0.25 eV.", "G₀W₀ more than doubles r²SCAN's gap, so it depends more than usual on that start. In our tests on 14 such crystals (with an extrapolated basis), a start from HSE06 gave 0.1 to 1.3 eV more, with a median of 0.45.", "The compact d levels of Ag converge very slowly with the basis in GW, so where they form a band edge, the gap rests on the DFT code's correction for that basis, and may be off by a few tenths of an eV.", "As is usual, this G₀W₀ takes only the self-energy's diagonal, and linearises the quasiparticle equation. The weights Z are from the runs without the basis correction.", "The DFT code gives the quasiparticle levels and their correction for the basis, and our own scripts extrapolate them in k-points and interpolate them onto a denser mesh of k-points."]}, "run_times": {"this_property": ["G₀W₀@r²SCAN quasiparticle energies with their ground state (14 atoms, 24 k-points, 465 bands, 100 eV screening cutoff): 29 s on 4 vCPUs (AMD EPYC).", "G₀W₀@r²SCAN quasiparticle energies with their ground state (14 atoms, 36 k-points, 465 bands, 100 eV screening cutoff): 14 s on 16 vCPUs (AMD EPYC).", "r²SCAN single point with band energies, 2 runs (14 atoms, 48 k-points): 7 s (bands at 1 k-point) and 10 s (bands at 13 k-points) on 4 vCPUs (AMD EPYC).", "G₀W₀@r²SCAN quasiparticle energies without the basis correction, with their ground state (14 atoms, 36 k-points, 465 bands, 100 eV screening cutoff): 2.0 min on 4 vCPUs (Intel Xeon).", "G₀W₀@r²SCAN quasiparticle energies with the basis correction, with their ground state (14 atoms, 36 k-points, 309 bands, 101 eV screening cutoff): 2.1 min on 4 vCPUs (Intel Xeon).", "r²SCAN+SOC single point with band energies (14 atoms, 48 k-points, with a search for the band edges over many further k-points): 13 s on 16 vCPUs (AMD EPYC).", "Together these used 27 vCPU-minutes."]}}